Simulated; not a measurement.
{"property": "core-level binding energies and their shifts (XPS)", "surface": "bare Si(111), with adatoms and rest atoms (2×2)", "species": "GaMe3 (trimethylgallium), after a reaction on the surface. It is split into C2H6Ga (bonded to the surface's Si) and CH3 (bonded to the surface's Si). Within the adsorbate 1 Ga–C bond opened.", "structure_from": "r²SCAN+rVV10 in our DFT code relaxed it, after a search with a learned potential. That search was for the whole adsorbate and met this product on the way, so other products may lie lower, and the barrier to it wasn't calculated. In that functional it lies at -2.53 eV from the clean slab and the free adsorbate.", "series": ["Core levels of the products of the adsorption of the compounds MMe3 on bare Si(111), with adatoms and rest atoms (2×2), changing the central atom M", "Core levels of the products of the adsorption of GaMe3 on Si(111), changing how the surface is ended"], "slab": "The slab was cut from the bulk crystal, with 3 bilayers, adatoms on T4 sites and an H-capped back. The lowest bilayer and its H are held. Here its cell has 75 Si, 21 H, Ga and 3 C in all, on 1.54 nm², which makes 0.65 of the added species per nm². The (2×2) pattern is a model of the real face's larger 7×7 reconstruction.", "definition": "A binding energy is the energy that takes one electron out of that atom's core shell, with the other electrons relaxed and the nuclei held, as in the main line of an X-ray photoelectron spectrum (XPS). It counts from the clean face's vacuum level, with the substrate's own lines held where they are on the clean face, as spectra are aligned in practice. A measured spectrum counts from the sample's Fermi level, and so lies several eV lower, so it's the distances between the lines here, the substrate's included, that compare with one. A shift is this line less the other, so that a positive one is a higher binding energy. Its initial-state part is the change in the depth of the shell's Kohn–Sham level without a hole, and its final-state part is the rest, which is negative where the hole is better screened. Satellites, multiplets and vibrations are left out.", "method": "Plane-wave PAW DFT in VASP 6.6.1, in r²SCAN, HSE06 and PBEsol, all on that one structure, with a cutoff of 450 eV, real-space projectors, Gaussian smearing of 0.05 eV, a shifted 2×2 mesh, and the Coulomb kernel cut off across the vacuum. The PAW files are Si_GW, H, Ga_d and C. Each energy is the difference of two self-consistent total energies, with and without the hole (ΔSCF). The hole is spherical and has no spin, and the rest of the core is frozen. The runs have no spin. The electron leaves the slab. Our own classical correction turns the thin slab, with a hole in every cell, into a thick solid with one hole. It treats the hole as a charge in a layered dielectric (after Komsa and Pasquarello, Phys. Rev. Lett. 110, 095505, 2013), whose permittivity is the slab's own answer to a field in r²SCAN. With a hole the bands' fillings are held, with few or no empty bands, so VASP's warnings of too few bands and of their order are expected. The energy is minimised until a step gains under 3 meV, or for at most 16 steps (twice, if those still gain over 30), in PBEsol from the ground state's orbitals, and then in each other functional from the last one's. That aims at the state which grows out of the ground state, though where the hole pulls an empty level down, electrons can drift into it. HSE06 took one point of that mesh, plus r²SCAN's change from there to the whole mesh. Charges are Bader's, from critic2, and count the hole's own. They're only a rough guide to a shift, since a hole makes its atom's basin swell, and the border between two atoms of one element moves easily. So a species' gain of Bader electrons overstates what the hole draws from the slab, most of all where its atom is bonded to the surface. A bond here is a distance within about 0.4 Å of the sum of two covalent radii.", "scale": "The calculation gives only differences, so each functional is made to match one measured line of each element, which no shift depends on: Ga 2p3/2 at 1116.4 eV from the Fermi level in gallium (as given by the X-Ray Data Booklet), with HSE06 made to match r²SCAN on GaMe3 gas instead; C 1s at 290.84 eV in CH4 gas (as given by Wang and Chong, 2025); Si 2p3/2 at 107.1 eV in SiH4 gas (our estimate from the 107.3 eV that Ozaki et al., 2016 give for Si 2p, which we take for the doublet's centre). ", "known_errors": "Our lab check was on bare and ended faces of Si, Ge, diamond and SiC, small organic molecules on Si and Ge, and bare III–V faces. r²SCAN missed 31 measured shifts between two lines of one element in one sample by 0.12 eV on average, or 25% of their mean size (HSE06 by 0.12 eV and PBEsol by 0.14 eV), and by 0.6 at most, and had the right sign in 24 of the 25 of 0.2 eV or more. It missed 6 distances between lines of unlike elements by 0.17 eV on average, or 0.06% (HSE06 by 0.16 eV and PBEsol by 0.24 eV), and by 0.3 at most. In a change of those from one species or surface to another it missed by 0.23 eV, or 25% of the changes' mean size. That met our own marks. It had no case like this one, with such a species on this sort of substrate, so these values' errors may be larger. The scale of Ga is set in a metallic crystal, and carries over to other materials less well. On such scales r²SCAN's binding energies of gases were off from measurements by -0.1 to +0.1 eV for Sn, -1.2 to -0.3 eV for Ti, -1.1 to -0.3 eV for Cr, +0.3 to +0.4 eV for Fe and +0.2 to +0.9 eV for Co (at most 0.3%), and no other element was tested. A distance between such a line and another element's has that error too, and shifts between like compounds should be surer. On the molecules by which we chose the PAW files, r²SCAN's shifts differed on average from those of all-electron PySCF, whose whole core relaxes, by 0.04 eV for Ga (2%; 4 molecules; 0.29 eV in the final-state part alone), 0.05 eV for C (1%; 10 molecules; 0.03 eV in the final-state part alone) and 0.18 eV for Si (7%; 6 molecules; 0.11 eV in the final-state part alone). In tests on a few insulators and semiconductors, a line moved by 0.03 eV on average and 0.16 at most with the holes twice as far apart, at the same coverage (21 holes, in PBEsol); by 0.03 eV on average and 0.10 at most with a thicker slab (9 holes, in PBEsol); by 0.01 eV on average and 0.08 at most with a finer k-mesh (15 holes, in PBEsol); by 0.03 eV on average and 0.13 at most with a cutoff of 600 eV and exact projectors (9 holes, in r²SCAN). No shift of a surface species from a free molecule was checked against measurements, and such a one also has the error of the face's vacuum level. The lines are for this coverage, and include the field of the species in the other cells. In three PBEsol tests outside metals, a quarter of the coverage moved a line by 0.14 to 0.37 eV, or 14 to 27% of the species' change to the vacuum level. A line also depends on its structure: bonds 0.02 Å shorter moved one molecule's Hf 4f by 0.22 eV.", "substrate": {"about": "Its own lines are of a hole on one atom near the clean slab's middle, which is only 4 Å under its outermost atoms, moved by their initial-state shifts to the mean of that element's atoms there.", "binding_energy_eV": {"Si 2p3/2": {"r²SCAN": 104.08, "HSE06": 104.1, "PBEsol": 104.23}}, "electronic_permittivity_in_the_slab's_middle_in_r²SCAN": 14.7, "change_of_the_vacuum_level_from_the_clean_face's_in_r²SCAN_eV": -0.47}, "lines": [{"line": "Ga 2p3/2", "atom": "Ga1", "which_is": "Ga in C2H6Ga, bonded to 2 C, and to Si of the surface", "atoms_like_it_with_itself": 1, "bond_lengths_ang": {"C": [1.96, 1.96], "surface Si": [2.41]}, "height_over_the_clean_face's_outermost_heavy_atom_ang": 1.3, "binding_energy_eV": {"r²SCAN": 1122.04, "HSE06": 1122.05, "PBEsol": 1121.88}, "shifts": [{"from": "free GaMe3's Ga bonded to 3 C", "eV": {"r²SCAN": -1.12, "HSE06": -1.11, "PBEsol": -1.19}, "initial-state_part_in_r²SCAN_eV": 1.16, "final-state_part_in_r²SCAN_eV": -2.28}], "in_r²SCAN": {"bader_charge_without_and_with_the_hole_e": [0.95, 0.86], "species'_gain_of_bader_electrons_with_the_hole": 0.74, "correction_for_the_hole's_images_already_included_eV": 2.07}}, {"line": "C 1s", "atom": "C2", "which_is": "C in CH3, bonded to 3 H, and to Si of the surface", "atoms_like_it_with_itself": 1, "bond_lengths_ang": {"H": [1.09, 1.09, 1.09], "surface Si": [1.88]}, "height_over_the_clean_face's_outermost_heavy_atom_ang": 2.1, "binding_energy_eV": {"r²SCAN": 288.89, "HSE06": 288.87, "PBEsol": 288.92}, "shifts": [{"from": "free GaMe3's C bonded to 3 H and Ga", "eV": {"r²SCAN": -0.69, "HSE06": -0.73, "PBEsol": -0.75}, "initial-state_part_in_r²SCAN_eV": 1.14, "final-state_part_in_r²SCAN_eV": -1.83}], "in_r²SCAN": {"bader_charge_without_and_with_the_hole_e": [-0.71, -1.4], "species'_gain_of_bader_electrons_with_the_hole": 0.3, "correction_for_the_hole's_images_already_included_eV": 2.21}}, {"line": "C 1s", "atom": "C3", "which_is": "C in C2H6Ga, bonded to 3 H and Ga", "atoms_like_it_with_itself": 2, "bond_lengths_ang": {"H": [1.09, 1.09, 1.09], "Ga": [1.96]}, "height_over_the_clean_face's_outermost_heavy_atom_ang": 2.2, "binding_energy_eV": {"r²SCAN": 288.7, "HSE06": 288.69, "PBEsol": 288.74}, "shifts": [{"from": "free GaMe3's C bonded to 3 H and Ga", "eV": {"r²SCAN": -0.88, "HSE06": -0.91, "PBEsol": -0.94}, "initial-state_part_in_r²SCAN_eV": 0.85, "final-state_part_in_r²SCAN_eV": -1.73}], "in_r²SCAN": {"bader_charge_without_and_with_the_hole_e": [-0.4, -1.23], "species'_gain_of_bader_electrons_with_the_hole": 0.35, "correction_for_the_hole's_images_already_included_eV": 2.27}}, {"line": "Si 2p3/2", "atom": "Si4", "which_is": "surface Si bonded to 3 Si, and to Ga of the species", "atoms_like_it_with_itself": 1, "bond_lengths_ang": {"Si": [2.34, 2.34, 2.34], "species Ga": [2.41]}, "height_over_the_clean_face's_outermost_heavy_atom_ang": -1.1, "binding_energy_eV": {"r²SCAN": 103.89, "HSE06": 103.94, "PBEsol": 104.06}, "shifts": [{"from": "the substrate's own line", "eV": {"r²SCAN": -0.18, "HSE06": -0.17, "PBEsol": -0.17}, "initial-state_part_in_r²SCAN_eV": -0.29, "final-state_part_in_r²SCAN_eV": 0.11}], "in_r²SCAN": {"bader_charge_without_and_with_the_hole_e": [0.06, -1.41], "correction_for_the_hole's_images_already_included_eV": 1.87}}, {"line": "Si 2p3/2", "atom": "Si5", "which_is": "surface Si bonded to 3 Si, and to C of the species", "atoms_like_it_with_itself": 1, "bond_lengths_ang": {"Si": [2.47, 2.47, 2.47], "species C": [1.88]}, "height_over_the_clean_face's_outermost_heavy_atom_ang": 0.2, "binding_energy_eV": {"r²SCAN": 104.63, "HSE06": 104.65, "PBEsol": 104.71}, "shifts": [{"from": "the substrate's own line", "eV": {"r²SCAN": 0.55, "HSE06": 0.55, "PBEsol": 0.48}, "initial-state_part_in_r²SCAN_eV": 0.53, "final-state_part_in_r²SCAN_eV": 0.02}], "in_r²SCAN": {"bader_charge_without_and_with_the_hole_e": [0.78, -0.34], "correction_for_the_hole's_images_already_included_eV": 1.87}}], "agreement_of_the_functionals": {"shifts_whose_sign_they_agree_on": 5, "shifts_whose_sign_they_disagree_on": 0, "their_mean_span": "0.06 eV, or 8% of the shifts' mean size"}, "clean_face's_top_atoms'_binding_energies_in_r²SCAN_eV": ["Si bonded to 4 Si, 0.0 Å deep: 104.58", "Si bonded to 3 Si, 0.7 Å deep: 103.16", "Si bonded to 4 Si, 1.3 Å deep: 104.15", "Si bonded to 4 Si, 1.8 Å deep: 104.14"], "structure": {"about": "In Å, with z along the outward normal. The atoms with lines are numbered, and the rest of the species and the slab's nearest atoms follow.", "cell_ang": [[13.315, 0.0, 0.0], [-6.657, 11.531, 0.0], [0.0, 0.0, 23.0]], "atoms": ["Ga1 0.00 0.00 0.00", "C2 2.00 -3.46 0.81", "C3 -1.36 -1.07 0.92", "Si4 -0.21 0.36 -2.37", "Si5 2.00 -3.46 -1.07", "H 1.50 -2.57 1.20", "H 3.03 -3.48 1.18", "H 1.47 -4.34 1.18", "C 1.55 0.72 0.95", "H 1.32 1.75 1.26", "H 2.44 0.76 0.33", "H 1.77 0.15 1.86", "H -2.25 -0.45 1.07", "H -1.67 -1.93 0.32", "H -1.02 -1.41 1.89", "Si 1.99 0.34 -3.16", "Si -1.31 2.28 -3.14", "Si -1.29 -1.55 -3.16", "Si -0.01 -3.49 -2.50", "Si 3.00 -5.20 -2.50", "Si 3.03 -1.73 -2.50", "Si 2.00 -3.46 -3.74", "Si 3.07 2.41 -2.58", "Si -4.67 0.37 -1.29", "Si -3.62 -1.45 -2.58"]}, "run_times": ["the ground state of a slab in VASP, in PBEsol and then r²SCAN, with its answer to a field (100 atoms): 540 s on 16 vCPUs (Intel Xeon).", "the ground state of a slab in VASP, in PBEsol and then r²SCAN and then HSE06 (100 atoms): 862 s on 16 vCPUs (Intel Xeon).", "a core hole of a slab in VASP, in PBEsol and then r²SCAN, 5 runs (100 atoms): 301 to 426 s each on 16 vCPUs (AMD EPYC, Intel Xeon).", "a core hole of a slab in VASP, in PBEsol and then r²SCAN and then HSE06, 5 runs (100 atoms): 567 to 754 s each on 16 vCPUs (AMD EPYC, Intel Xeon)."]}